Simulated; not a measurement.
{"formula": "Tl2IBr", "space_group": "P4/mmm", "property": "orbital make-up of the electronic states", "method": {"name": "r²SCAN+rVV10, with Löwdin's projections of the states", "program": "our DFT code", "known_error": "In our tests on 61 crystals, our DFT code and VASP agreed within 0.05 eV on a centre and 1 point on a share nine times in ten, but another choice of orbitals often changes a share by 10 to 60% of itself, and typically moves a centre by 0.1 eV, or by 0.3 for an early metal's d and 0.7 for a metal's p."}, "notes": ["Our DFT code projects the states on free atoms' orbitals, made orthogonal by Löwdin's method, and our own script averages over energy, so counts and shares are approximate.", "A shell's centre is the mean energy of the middle 80% of its filled states, over all its element's atoms, and its marks are the means around their 10% and 90% points. Its count includes its share of the bonds, so a formally empty shell has one too.", "Energies are from the valence-band top, and states are counted down to −17 eV. A shell may have gaps between its marks, so its centre is a mean and needn't be a level. Weight in a distant band can pull a mark far out, and the centre too.", "The shares of the highest filled and the lowest empty state are means over any states that are degenerate with them. Those within 0.3 eV can differ, since a flatter band nearby can outweigh that state.", "The rest of the states lies in shells that aren't named, such as most elements' outer s, or in no orbital, as between the atoms.", "These states are calculated without spin–orbit coupling, which would split Br 4p, I 5p and Tl 6p.", "The remaining notes are on the crystal's structure and ground state.", "Without spin–orbit coupling, the gap in r²SCAN+rVV10 of a halide of Tl or Pb is typically about 10% too narrow.", "With spin–orbit coupling a gap in r²SCAN+rVV10 is usually too narrow, so it needn't be nearer the real one than the gap without."], "caution": "The crystal's structure or ground state is in some doubt; see the notes after the results.", "structure": {"cell": {"a": 4.806, "c": 6.802}, "sites": [["Tl", "1a", 0, 0, 0], ["Tl", "1d", 0.5, 0.5, 0.5], ["I", "1b", 0, 0, 0.5], ["Br", "1c", 0.5, 0.5, 0]], "relaxed_in": "r²SCAN+rVV10", "starting_structure": "a calculated one from the Open Quantum Materials Database"}, "values": {"filled_shells": {"Tl 6s": {"electrons_per_atom": 2.0, "centre_eV": -4.26, "lower_mark_eV": -5.4, "upper_mark_eV": -0.8}, "Tl 6p": {"electrons_per_atom": 0.9, "centre_eV": null, "lower_mark_eV": null, "upper_mark_eV": -1.4}, "I 5p": {"electrons_per_atom": 5.2, "centre_eV": -1.99, "lower_mark_eV": -4.3, "upper_mark_eV": -0.7}, "Br 4p": {"electrons_per_atom": 5.4, "centre_eV": -2.07, "lower_mark_eV": -3.6, "upper_mark_eV": -1.2}}, "shares_within_0.3_eV_of_the_valence_band_top_percent": {"I 5p": 51, "Tl 6s": 33, "Br 4p": 11, "Tl 6p": 3, "the rest": 1}, "shares_within_0.3_eV_of_the_conduction_band_bottom_percent": {"Tl 6p": 83, "Br 4p": 2, "Tl 6s": 1, "the rest": 14}, "shares_of_the_highest_filled_state_percent": {"I 5p": 53, "Tl 6s": 35, "Br 4p": 12, "the rest": 1}, "shares_of_the_lowest_empty_state_percent": {"Tl 6p": 86, "the rest": 14}}, "ground_state": {"method": "r²SCAN+rVV10", "program": "our DFT code", "energy_above_hull_meV_per_atom": 46, "magnetic_order": "none"}, "notes_on_the_results": {"notes": ["Part of Tl 6p lies far down, among the s bands, which pull its lower mark down to −13.1 eV, and can pull its centre too, which comes out at −3.83 eV, so neither is given as a value.", "The remaining notes are on the crystal's structure and ground state.", "Another structure of this formula, one from Alexandria in space group R-3m, lies 18 meV per atom below the crystal."]}, "run_times": {"this_property": ["Our DFT code, r²SCAN+rVV10 single point with density of states (4 atoms, 100 k-points, 1,152-point k-mesh for the density of states): 27 s on 4 vCPUs (Intel Xeon)."]}}